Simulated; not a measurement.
{"formula": "RhPtP", "space_group": "Pcca", "property": "band gap", "method": {"name": "HSE06, without phonons or spin–orbit coupling, but for the values that name the coupling", "program": "dft", "known_error": "In our tests HSE06 closed several narrow gaps, of up to 0.3 eV, and an optical one of 0.75 eV. A zero can also be false where the real crystal has a lower symmetry."}, "values": {"band_gap_eV": 0.0, "band_gap_with_spin_orbit_eV": 0.0}, "structure": {"cell": {"a": 5.725, "b": 5.54, "c": 5.554}, "sites": [["Rh", "4d", 0.25, 0, 0.0016], ["Pt", "4e", 0.25, 0.5, 0.4765], ["P", "4c", 0, 0.2298, 0.25]], "relaxed_in": "r²SCAN", "starting_structure": "a calculated one from the Alexandria database"}, "ground_state": {"method": "r²SCAN", "program": "dft", "energy_above_hull_meV_per_atom": 72, "band_gap_eV": 0.0, "band_gap_with_spin_orbit_eV": 0.0, "magnetic_order": "none"}, "notes_on_the_results": {"notes": ["When HSE06 is made self-consistent with spin–orbit coupling, there is still no gap."]}, "run_times": {"this_property": ["HSE06 single point with band energies (12 atoms, 5×5×5 k-mesh, bands at 15 k-points): 81 s on 16 vCPUs (Intel Xeon).", "r²SCAN+SOC single point with band energies (12 atoms, 150 k-points, with a search for the band edges over many further k-points): 63 s on 16 vCPUs (Intel Xeon).", "HSE06+SOC single point with band energies (12 atoms, 5×5×5 k-mesh, bands at 2 k-points): 4.9 min on 32 vCPUs (Intel Xeon).", "Together these used 3.2 vCPU-hours."]}}